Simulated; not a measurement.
{"formula": "Y5AgAl4", "space_group": "P4/mmm", "property": "orbital make-up of the electronic states", "method": {"name": "r²SCAN, with Löwdin's projections of the states", "program": "our DFT code", "known_error": "In our tests on 61 crystals, our DFT code and VASP agreed within 0.05 eV on a centre and 1 point on a share nine times in ten, but another choice of orbitals often changes a share by 10 to 60% of itself, and typically moves a centre by 0.1 eV, or by 0.3 for an early metal's d and 0.7 for a metal's p."}, "notes": ["Our DFT code projects the states on free atoms' orbitals, made orthogonal by Löwdin's method, and our own script averages over energy, so counts and shares are approximate.", "A shell's centre is the mean energy of the middle 80% of its filled states, over all its element's atoms, and its marks are the means around their 10% and 90% points. Its count includes its share of the bonds, so a formally empty shell has one too.", "Energies are from the Fermi level, and states are counted down to −12 eV, or −17 for Y 4d and Al 3p. A shell may have gaps between its marks, so its centre is a mean and needn't be a level. Weight in a distant band can pull a mark far out, and the centre too.", "Densities of states are of both spins, and are converged to about 5%, except beside narrow peaks and in dips. Those at the Fermi level are averaged over about 0.1 eV, so beside a steep edge they take in its tail.", "The rest of the states lies in shells that aren't named, such as most elements' outer s, or in no orbital, as between the atoms. Most metals' empty p shells aren't projected on, so their neighbours' counts and shares take in part of that weight.", "The d shell of Y is wide enough to take in part of the neighbours' states, so its weight in the filled states and at the Fermi level can be too high."], "structure": {"cell": {"a": 3.595, "c": 18.213}, "sites": [["Y", "1a", 0, 0, 0], ["Y", "2g", 0, 0, 0.1983], ["Y", "2g", 0, 0, 0.3984], ["Ag", "1d", 0.5, 0.5, 0.5], ["Al", "2h", 0.5, 0.5, 0.0988], ["Al", "2h", 0.5, 0.5, 0.2987]], "relaxed_in": "r²SCAN", "starting_structure": "a calculated one from the Alexandria database"}, "values": {"filled_shells": {"Y 4d": {"electrons_per_atom": 2.2, "centre_eV": -2.07, "lower_mark_eV": -5.2, "upper_mark_eV": -0.3}, "Ag 4d": {"electrons_per_atom": 9.7, "centre_eV": -5.13, "lower_mark_eV": -5.5, "upper_mark_eV": -4.7}, "Al 3p": {"electrons_per_atom": 2.2, "centre_eV": -2.2, "lower_mark_eV": -4.9, "upper_mark_eV": -0.7}}, "states_at_the_fermi_level_per_eV_per_atom": 0.52, "mean_states_per_eV_per_atom_in_ranges_from_the_fermi_level": {"−1.5 to 0 eV": 0.56, "−0.3 to 0 eV": 0.5, "0 to 0.3 eV": 0.49, "0 to 1.5 eV": 0.9}, "shares_at_the_fermi_level_percent": {"Y 4d": 67, "Al 3p": 17, "Ag 4d": 2, "the rest": 13}, "states_at_the_fermi_level_per_eV_per_atom_of_its_element": {"Y 4d": 0.7, "Ag 4d": 0.13, "Al 3p": 0.23}}, "ground_state": {"method": "r²SCAN", "program": "our DFT code", "energy_above_hull_meV_per_atom": 33, "magnetic_order": "none"}, "notes_on_the_results": {"notes": ["Within 1.5 eV of the Fermi level the density of states, per eV and atom and averaged over about 0.1 eV, is highest (1.43) at +1.10 eV. Within 1.5 eV of the Fermi level it is lowest (0.43) at −0.35 eV."]}, "run_times": {"this_property": ["Our DFT code, r²SCAN single point with density of states (10 atoms, 300 k-points, 1,296-point k-mesh for the density of states): 15 s on 16 vCPUs (AMD EPYC)."]}}